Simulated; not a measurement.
{"formula": "La2Ni3IrSn4", "space_group": "P-4m2", "property": "Bader charges", "method": {"name": "r²SCAN, with Bader's analysis of the density", "program": "our DFT code", "known_error": "In our tests on over 100 crystals, our DFT code's and VASP's mean charges of an element differed by 0.01 e in the median, and by about 0.3 e at most, in perchlorates, where our DFT code's match a calculation with all the electrons."}, "notes": ["Sites are numbered by element in the order of the structure's list, and are given only where an element's atoms differ by 0.05 e or more.", "A Bader charge is not an oxidation state: in a salt it's usually smaller, and in an alloy it also counts how the atoms share the space.", "Our own script averages the atoms' charges, and gives any maximum of the density on a bond between two like atoms of a non-metal or metalloid to those atoms.", "Electrons between the atoms, as in an electride, count as an atom's unless the density has a maximum there.", "The values leave out spin–orbit coupling.", "The remaining notes are on the crystal's structure and ground state.", "r²SCAN can give a metal moments that are too large, or that the real one lacks, and can choose the wrong order."], "structure": {"cell": {"a": 4.46, "c": 10.409}, "sites": [["La", "2g", 0, 0.5, 0.2441], ["Ni", "1a", 0, 0, 0], ["Ni", "2g", 0, 0.5, 0.6236], ["Ir", "1b", 0.5, 0.5, 0], ["Sn", "1c", 0.5, 0.5, 0.5], ["Sn", "1d", 0, 0, 0.5], ["Sn", "2g", 0, 0.5, 0.866]], "relaxed_in": "r²SCAN", "starting_structure": "a calculated one from the Alexandria database"}, "values": {"mean_charges_e": {"La": 1.55, "Ni": -0.56, "Ir": -1.3, "Sn": -0.03}, "charges_of_unlike_sites_e": {"Ni1": -0.29, "Ni2": -0.69, "Sn1": -0.08, "Sn2": -0.07, "Sn3": 0.01}, "mean_basin_volumes_Å3": {"La": 22.2, "Ni": 16.7, "Ir": 24.5, "Sn": 22.0}}, "ground_state": {"method": "r²SCAN", "program": "our DFT code", "energy_above_hull_meV_per_atom": 19, "magnetic_order": "ferromagnetic"}, "run_times": {"this_property": ["Our DFT code, r²SCAN single point with Bader charges (10 atoms, 486 k-points, spin-polarised): 61 s on 16 vCPUs (AMD EPYC)."]}}